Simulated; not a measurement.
{"formula": "MgNi2Cl6", "space_group": "C2/m", "property": "magnetic ground state among collinear orders", "method": {"name": "r²SCAN+U+rVV10 (U = 2.4 eV on Ni)", "program": "dft", "known_error": "On oxides and halides with a U in our tests, it told rightly whether a magnet has a net moment or is an antiferromagnet in 158 of 184, missed measured ordered moments by 0.3 μB on average, and gave an order to 10 of 11 that really have none. Its competing phases and elements may have used any of our builds. Put on one zero, their energies agreed within 0.13 meV per atom in nine of ten, but about one magnetic run in fifty ended in another state."}, "notes": ["The moments are spins alone, and a site's is that within a sphere whose radius is about 0.4 of its atom's shortest bond.", "A label such as Cl1 counts that element's sites, in the structure's order.", "In our tests on five chlorides and bromides, the gap in r²SCAN with a U was up to 1.5 eV too narrow."], "caution": "Some of these results are doubtful; see the notes after them.", "values": {"magnetic_order": "antiferromagnetic", "kind_of_order_is_decided_in_this_method": true, "net_moment_μB_per_formula_unit": 0.0, "site_moments_μB": {"Ni": [1.67, -1.67], "Cl1": [0.09, -0.09], "Cl2": [0.13, -0.13], "Cl3": [0.04, -0.04]}, "list_of_orders": [{"order": "the ground state's order (spins opposed in none of the Ni–Ni pairs at 3.48 Å, all at 5.78 Å and all at 6.12 Å)", "energy_meV_per_magnetic_atom": -1.5}, {"order": "spins opposed in none of the Ni–Ni pairs at 3.48 Å, none at 5.78 Å and all at 6.12 Å", "energy_meV_per_magnetic_atom": -1.2}, {"order": "spins opposed in none of the Ni–Ni pairs at 3.48 Å, all at 5.78 Å and none at 6.12 Å", "energy_meV_per_magnetic_atom": -1.0}, {"order": "parallel spins", "energy_meV_per_magnetic_atom": 0}, {"order": "spins opposed in all of the Ni–Ni pairs at 3.48 Å, none at 5.78 Å and all at 6.12 Å", "energy_meV_per_magnetic_atom": 5.7}]}, "structure": {"cell": {"a": 13.072, "b": 3.516, "c": 8.408, "beta": 105.88}, "sites": [["Mg", "2a", 0, 0, 0], ["Ni", "4i", 0.3325, 0, 0.6643], ["Cl", "4i", 0.0366, 0, 0.3065], ["Cl", "4i", 0.2983, 0, 0.3688], ["Cl", "4i", 0.3624, 0, 0.9609]], "relaxed_in": "r²SCAN+U+rVV10 (U = 2.4 eV on Ni)", "starting_structure": "a calculated one from the Alexandria database"}, "ground_state": {"method": "r²SCAN+U+rVV10", "program": "dft", "energy_above_hull_meV_per_atom": 6}, "notes_on_the_results": {"notes": ["By their coarse meshes of k-points, the list's energies can be several meV off.", "Spins are parallel out to 3.52 Å, and opposed in all of the Ni–Ni pairs at 5.78 Å and in none at 6.07 Å. The spins form (100) layers 2.1 to 4.2 Å apart, two up and two down.", "This is the lowest state found from 18 collinear starts. The list's distances and energies, per Ni, are from rougher runs with fewer k-points, on the structure relaxed from parallel spins. With the full k-points, and relaxed only where that promised a gain, this state lies 1.5 meV per Ni below parallel spins. Relaxing this order promised next to no gain, so its structure is the one to which the parallel start relaxed. The list leaves out further states, from +6.6 up."]}}